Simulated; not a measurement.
{"fragment": "CH3CH(CH2)CH3", "formula": "C4H9", "abbreviations": {"CH3CH(CH2)CH3": "isobutyl, C4H9"}, "face": "θ-CuAl₂(001)", "about": "Part of a network of reactions for the thermal atomic layer deposition of CuAl2 on itself. The slab was cut from the crystal at rev-vdW-DF2's lattice (a = 6.044, c = 4.870 Å), and is 7.1 Å thick, with its lowest 55% of atoms held and Al outermost. In rev-vdW-DF2 it had the lowest surface energy of 29 endings of 9 low-index faces that aren't polar, each in its smallest cell, at chemical potentials midway between those of the film's equilibria with its two neighbouring solids. In rev-vdW-DF2's tests of this slab with Cl, CO and an adatom, a finer k-mesh than the energies' moved an energy of adsorption by up to 0.07 eV (5.8%), a wider cell (where the site was the same) by 0.02 eV (1.8%), and more held layers by 0.10 eV (8.0%), where the percentages are of those energies' mean size. The film is taken to be this form of the crystal, though it may grow in another, or be amorphous.", "method": "Plane-wave PAW DFT. rev-vdW-DF2 made the structures and vibrations, from starts that learned potentials proposed, and r²SCAN+rVV10, optB88-vdW and RPBE are single points on those structures. optB88-vdW is close kin to rev-vdW-DF2, so their agreement shows little, and RPBE has no dispersion, so it binds large fragments too weakly. A star marks what is adsorbed. Each fragment is alone in its cell on a clean face, where a film that grows is crowded and rough. Energies are electronic, with no zero-point energy unless they say so. The slab is Al64Cu24, with its lowest 48 atoms held, in a cell of 1.46 nm² by 25 Å, with a dipole correction. Its k-mesh is 3×3 for structures and 3×3 for energies, which are extrapolated from a Gaussian smearing of 0.2 eV. Each energy had a search for lower electronic states. rev-vdW-DF2's also tested for a magnet, and the other methods have spin only where it found one. Free molecules and solids were relaxed in rev-vdW-DF2 too, in cells and meshes of their own, and each method has one cutoff for them and the slab. Atoms count as bonded within 1.22 times the sum of their covalent radii plus 0.1 Å, and hollows of different stacking aren't told apart. Wavenumbers are with the slab held still, so by the reduced mass the stretch of a bond to one of its atoms is too low, by up to about half where that atom is much the lighter.", "search": "The learned potential PET-MAD relaxed 112 starts, which were made by docking it at random sites. It then tried 64 changes to the lowest. Another learned potential relaxed 144 more starts. DFT relaxed 5 of the proposed structures.", "known_errors": ["Against 9 binding energies of H, O and small molecules on Ru, Rh and Ir, derived from measurements, the mean absolute error was 0.33 eV (29% of the mean size) in rev-vdW-DF2, 0.49 (43%) in r²SCAN+rVV10, 0.33 (29%) in optB88-vdW and 0.29 (25%) in RPBE. In rev-vdW-DF2, all of them were too strong. RPBE's error is mostly that of NH₃ and two alkanes, which it binds too weakly or not at all. In rev-vdW-DF2, 7 differences between them of over 0.2 eV (0.61 on average) were 25% off, and 100% had the right sign. So rev-vdW-DF2 missed our pass mark (0.2 eV and 25%, with differences under 50% off and 85% right in sign). Trends between faces are barely tested. No measured case had a halogen, a precursor or a large ligand, or was on Mo or a compound.", "A random 75 early fragments were searched again, about three times as hard and from another seed. In rev-vdW-DF2 that found a state over 0.1 eV lower (3% of a mean formation energy) in 6 of them, by at most 0.8 eV. The larger ones among them had had about 50 to 65 starts on PET-MAD, where later ones have 112."], "first_starts_that_became_something_else_on_PET-MAD": {"CH3C(CH2)CH3* + H*": 1}, "formation_energy_eV": {"reaction": "4 CH4(g) → CH3CH(CH2)CH3* + 3.5 H2(g)", "rev-vdW-DF2": 1.97, "r²SCAN+rVV10": 2.29, "optB88-vdW": 1.87, "RPBE": 2.99, "range": "1.12 eV, 49% of their mean size (0.42 eV without RPBE)", "signs": "agree"}, "in_rev-vdW-DF2": {"bonded": "C to 1 Al", "bonds_to_the_slab_Å": {"C1–Al(s)": [2.02]}, "own_bonds_Å": {"C1–C4": 1.54, "C4–C6": 1.53, "C4–C10": 1.53}, "bader_charge_e": -0.73, "bader_charges_e": {"C1": -0.64, "C4": 0.08, "C6": 0.02, "C10": 0.03}, "work_function_eV": {"clean": 4.06, "with_it": 4.08}, "largest_move_of_a_slab_atom_Å": 0.57, "poses_and_their_eV_above_it_on_the_structures_mesh": [["C to 1 Al", 0.0], ["C to 1 Al", 0.03]], "structure_Å": "C1 0.00 0.00 2.47; H2 -0.56 0.88 2.83; H3 1.07 0.19 2.70; C4 -0.48 -1.26 3.20; H5 -0.20 -2.16 2.60; C6 -2.00 -1.27 3.36; H7 -2.35 -2.20 3.83; H8 -2.51 -1.16 2.39; H9 -2.32 -0.43 4.00; C10 0.21 -1.42 4.56; H11 -0.02 -0.56 5.21; H12 -0.13 -2.33 5.08; H13 1.30 -1.48 4.45; Al(s) -0.01 -0.13 0.45"}, "run_times": ["a search for a fragment's poses with the learned potential PET-MAD (101 atoms): 1,147 s on 16 vCPUs (AMD EPYC).", "relaxations with a learned potential, and not DFT (101 atoms): 9 s on one shared H100.", "rev-vdW-DF2 relaxation of a slab, 6 runs (88 to 101 atoms): 45 to 341 s each on 16 vCPUs (AMD EPYC).", "rev-vdW-DF2 single point on a slab, with a search for lower electronic states, 3 runs (88 to 101 atoms): 29 to 243 s each on 16 vCPUs (AMD EPYC).", "r²SCAN+rVV10 single point on a slab, with a search for lower electronic states, 2 runs (88 to 101 atoms): 112 to 159 s each on 16 vCPUs (AMD EPYC).", "optB88-vdW single point on a slab, with a search for lower electronic states, 2 runs (88 to 101 atoms): 32 to 173 s each on 16 vCPUs (AMD EPYC, Intel Xeon).", "RPBE single point on a slab, with a search for lower electronic states, 2 runs (88 to 101 atoms): 34 to 120 s each on 16 vCPUs (AMD EPYC, Intel Xeon).", "rev-vdW-DF2 force constants of an adsorbate by finite differences in the DFT code, 3 runs (101 atoms): 624 to 2,495 s each on 16 vCPUs (AMD EPYC, Intel Xeon)."]}